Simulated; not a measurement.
{"property": "capture of carriers at a defect's level", "host": "wurtzite ZnO", "formula": "ZnO", "space_group": "P6_3mc", "defect": "Mn on a site of Zn", "symbol": "Mn_Zn", "level": "(+2/+1)", "series": ["Capture at the levels of Mn_Zn in wurtzite ZnO", "Capture at the (+2/+1) level of Mn_Zn in wurtzite ZnO, alone and with a neighbouring defect", "Capture at the (+2/+1) level of defects on a site of Zn in wurtzite ZnO", "Capture at the (+2/+1) level of Mn on a cation's site, in several hosts"], "method": "Every value is calculated by DFT, and not measured, in our plane-wave PAW DFT code. Each is under its method's name: the screened hybrid HSE06; DD-r²SCAN, which is r²SCAN with a share of 1/ε∞ = 0.229 of unscreened exact exchange; the middle-range hybrid HISS; or plain r²SCAN, whose gap is too narrow. The cell has 140 sites, on r²SCAN's lattice, with one mean-value k-point and smooth cutoffs centred on 510 eV (HSE06 and HISS) and 540 eV (DD-r²SCAN and r²SCAN). Each charge's start came from a search of many sites, shapes and spins in r²SCAN and HSE06. HSE06 relaxed those starts. To find two states that a downhill path joins, one charge's structure is then given the other charge and relaxed. Each method relaxed both states at those spins, and followed each along the line through the minima, with closed shells kept unpolarised. Lower electronic states were searched for at both minima's structures, and not at the other points. The points take a looser SCF tolerance than the default, which moved a test's energy by under 0.2 meV. Where the carrier leaves its orbital on the defect, the difference of the two curves is extended as a straight line. Levels have Kumagai and Oba's correction (Phys. Rev. B 89, 195205), and count from that method's own band edges. The ions beyond the cell are added, as a second vibration that a point charge displaces, to the relaxation energies, Huang–Rhys factors, light, barriers and cross-sections. Cross-sections follow Alkauskas, Yan and Van de Walle (Phys. Rev. B 90, 075202), on each method's anharmonic curves. All take HSE06's electron–phonon coupling with the bands within 26 meV of the edge, uncorrected for the cell's charge, and a point charge's Sommerfeld factor at HSE06's harmonic mean mass. That analysis is by our own code. There is no spin–orbit coupling, dispersion term, vibrational entropy or narrowing of the gap by vibrations.", "lab_check": {"result": "This kind missed most of the marks that were set before it was compared with measurements. Only its levels passed. The figures are HSE06's, mostly for Si, Ge and GaN, and no gate oxide or silicon nitride was checked.", "levels": "Passed in HSE06 and DD-r²SCAN, and missed in the other two. 55 of 57 were found, and missed by 0.13 eV on average (10% of the gap), and by up to 0.67. DD-r²SCAN's missed by 0.13, HISS's by 0.18 and r²SCAN's by 0.28. Differences within a host missed by 0.14 eV, which is 90% of their mean size, though those over 0.2 eV had the right sign in 93% of pairs. The only three in oxides (Ga₂O₃ and ZnO) were all about 0.4 eV too shallow (34 to 71% of their depth). HSE06's gaps of GaN and AlN are 8% too narrow, and the other hybrids' 5 to 16% too wide. Oxides' gaps may be further off.", "relaxation_energies": "Missed. 20 were too large by 0.17 eV on average (53% of the measured mean), as an offset and not a factor, and the other hybrids' were larger still. In GaN about 0.07 eV of that comes from how the measured ones are defined. Changes within a host were good to 28%, and those over 0.1 eV had the right sign in 96% of pairs. Ten phonon energies were 37% too low, largely as they leave out the ions beyond the cell.", "light": "Missed. All 16 energies were too low, by 0.45 eV on average (17%; DD-r²SCAN's missed by 12% and HISS's by 11%) and by up to 1.3 in ZnO, though changes over 0.2 eV within a host all had the right sign. Ten widths in GaN were within 11% on average, but their order was unreliable.", "cross_sections": "Missed badly. 30 of 44 got a value. The 16 that release under three times their relaxation energy were off by a median factor of 10, and by up to 10⁵. The other 14 were off by a median factor of about 6,000, and by up to 10¹⁰ or more, nearly all too low, as were all 7 at attractive centres.", "barriers": "Missed. The cross-sections' own had a value for only 11, which missed by 0.02 eV on average, or as much as their size. Of the 16 classical barriers on the curves, 8 were under 0.1 eV, and the rest were 0.12 to 2.3 eV. So a high barrier or a small cross-section here doesn't show that the real capture is slow."}, "known_error": "A random sample, of 69 levels of 25 defects, was repeated in HSE06 in a cell about twice as large, at one k-point. In gaps over 2 eV the levels moved by 0.3% of the gap on average, the relaxation energies by 1.5% of their mean and the barriers by 5% of theirs. In narrower gaps those were 1.3%, 7% and 27%, the last mostly in a few cases. Cross-sections typically moved under twofold, but at worst by over 10⁵ (in Ge). By the later, fuller set of those repeats, about one in nine distances between the minima, and one in seven Huang–Rhys factors, moved by 10% or more. Searching 26 crossings in all coordinates changed their barriers by about 20% of their mean, and lowered 5 by over 0.1 eV. In a small cell, VASP's HSE06 repeated 172 sums of the two relaxation energies to 0.3% of their mean in the wider gaps, and to 0.5% in the narrower. In one more it ended in another electronic state, and was 55% higher. A barrier that rests on an extended curve is rough. Searching 47 defects again, with three times the random moves, found a state that was over 0.1 eV lower at 5 of their 154 stable charges (3%), all in oxides.", "definitions": "Q is the mass-weighted distance along the straight line from the higher charge's minimum (x = 0) to the lower's (x = 1). A charge's relaxation energy is its energy at the other's structure above its own minimum. Its phonon energy is from the cell's curvature along Q about that minimum, and its Huang–Rhys factor counts the phonons in its relaxation. A barrier on the curves is the least classical energy at which the two states meet, with the carrier at its band's edge. Tunnelling or a crossing off the line can make a real activation energy far lower, and a repulsive centre's field adds to it. Marcus's is (released − λ)²/4λ, for the mean relaxation energy λ, where the two are within twofold. A capture is inverted if it releases more than the final charge's relaxation energy. Light's energies are vertical ones, between the level and that band's edge. They're given where they lie in the gap and both charges keep the carrier on the defect, and don't show that it glows. A width is at half height, for a Gaussian. It takes one vibration along the line for all those in the cell, and so is narrower than they would give wherever soft and stiff ones both take part. A cross-section is for direct capture by many phonons alone, into one final structure, and is the coefficient over √(3kT/m), with the density-of-states mass. It leaves out capture through excited or hydrogen-like states, other vibrations, Auger capture and light, so a real one can be far larger. The carrier is taken to be in its band, though many oxides trap holes by themselves. A host's atom between the sites, with an empty site beside it, has sometimes just swung aside by about 1 Å, with its bonds whole. A small v is a vacancy.", "notes_with_values_in_HSE06_unless_they_name_another_method": ["Some of these results are doubtful; see the notes after them."], "band_gap_eV": {"HSE06": 2.54, "DD-r²SCAN": 3.35, "HISS": 3.46, "r²SCAN": 1.26}, "level_above_valence_band_eV": {"HSE06": 0.18, "DD-r²SCAN": 0.41, "HISS": 0.25, "r²SCAN": -0.16}, "distance_between_the_minima_u½Å": {"HSE06": 1.86, "DD-r²SCAN": 2.03, "HISS": 1.99, "r²SCAN": 1.78}, "longest_move_of_an_atom_Å": {"HSE06": 0.18, "DD-r²SCAN": 0.2, "HISS": 0.19, "r²SCAN": 0.17}, "part_of_each_relaxation_energy_from_ions_beyond_the_cell_eV": 0.21, "states": [{"charge": 2, "net_spin_μB": 3, "structure_in_HSE06": "One Mn lies on a 4-fold site of Zn, with 4 O at 1.76 to 1.82 Å.", "relaxation_is_a_rough_one_from_an_extended_curve_in": "HSE06, DD-r²SCAN, HISS and r²SCAN", "relaxation_energy_eV": {"HSE06": 0.97, "DD-r²SCAN": 1.0, "HISS": 1.14, "r²SCAN": 0.74}, "phonon_energy_meV": {"HSE06": 49, "DD-r²SCAN": 45, "HISS": 49, "r²SCAN": 41}, "Huang_Rhys_factor": {"HSE06": 19.0, "DD-r²SCAN": 20.0, "HISS": 22.0, "r²SCAN": 16.0}}, {"charge": 1, "net_spin_μB": 4, "structure_in_HSE06": "One Mn lies on a 4-fold site of Zn, with 4 O at 1.86 to 1.96 Å.", "relaxation_energy_eV": {"HSE06": 1.22, "DD-r²SCAN": 1.29, "HISS": 1.41, "r²SCAN": 0.95}, "phonon_energy_meV": {"HSE06": 47, "DD-r²SCAN": 45, "HISS": 48, "r²SCAN": 43}, "Huang_Rhys_factor": {"HSE06": 24.0, "DD-r²SCAN": 27.0, "HISS": 28.0, "r²SCAN": 20.0}}], "electron_capture": {"reaction": "Mn_Zn(+2) + e⁻ → Mn_Zn(+1)", "centre": "attractive", "energy_released_eV": {"HSE06": 2.36, "DD-r²SCAN": 2.94, "HISS": 3.21, "r²SCAN": 1.42}, "barrier_rests_on_an_extended_curve_in": "HSE06, DD-r²SCAN, HISS and r²SCAN", "barrier_on_the_curves_eV": {"r²SCAN": 0.05}, "Marcus's_barrier_eV": {"HSE06": 0.37, "DD-r²SCAN": 0.71, "HISS": 0.74, "r²SCAN": 0.1}, "emitted_light_eV": {"HSE06": 1.14, "DD-r²SCAN": 1.65, "HISS": 1.8, "r²SCAN": 0.47}, "its_width_at_0_K_eV": {"HSE06": 0.62, "HISS": 0.68}, "doubts_on_the_cross_section": "The coupling along the line is very weak, as it is where symmetry forbids it, so other vibrations, or a band just past the edge, may carry the capture. An attractive centre often captures much faster through its hydrogen-like states.", "direct_multiphonon_cross_section_at_300_K_cm²": {"HSE06": 3.2e-20, "DD-r²SCAN": 6.6e-23, "HISS": 1e-22, "r²SCAN": 1.4e-18}, "its_range_among_the_hybrids_in_decades": 2.7, "in_HSE06": {"coupling_eV_per_u½Å": 0.0015, "coupling_taken_at": "Mn_Zn(+2)", "Sommerfeld_factor_at_300_K": 18.0, "coefficient_at_300_K_cm³_per_s": 7.5e-13, "cross_section_cm²": {"150 K": 2.2e-20, "450 K": 6.3e-20}, "its_activation_energy_near_300_K_eV": 0.04}}, "hole_capture": {"reaction": "Mn_Zn(+1) + h⁺ → Mn_Zn(+2)", "centre": "repulsive", "energy_released_eV": {"HSE06": 0.18, "DD-r²SCAN": 0.41, "HISS": 0.25, "r²SCAN": -0.16}, "Marcus's_barrier_eV": {"HSE06": 0.19, "DD-r²SCAN": 0.12, "HISS": 0.21, "r²SCAN": 0.3}, "absorbed_light_that_frees_the_carrier_eV": {"HSE06": 1.4, "DD-r²SCAN": 1.69, "HISS": 1.66, "r²SCAN": 0.79}, "direct_multiphonon_cross_section_at_300_K_cm²": {"HSE06": 2e-20, "DD-r²SCAN": 5.5e-19, "HISS": 1.4e-20, "r²SCAN": 1.3e-22}, "its_range_among_the_hybrids_in_decades": 1.6, "in_HSE06": {"coupling_eV_per_u½Å": 0.043, "coupling_taken_at": "Mn_Zn(+2)", "Sommerfeld_factor_at_300_K": 0.0015, "coefficient_at_300_K_cm³_per_s": 1.7e-13, "cross_section_cm²": {"150 K": 1.5e-22, "450 K": 2.4e-19}, "its_activation_energy_near_300_K_eV": 0.18}}, "agreement_between_methods": {"the_level_lies": {"in the gap's lower half": "HSE06, DD-r²SCAN and HISS", "outside the gap": "r²SCAN"}, "the_lower_barrier_on_the_curves_is": {"the hole's": "HSE06, DD-r²SCAN and HISS", "the electron's": "r²SCAN"}, "the_electron's_capture_is": {"inverted": "HSE06, DD-r²SCAN, HISS and r²SCAN"}, "the_hole's_capture_is": {"not inverted": "HSE06, DD-r²SCAN, HISS and r²SCAN"}, "range_of_λ_among_the_hybrids_as_percent_of_its_mean": 15}, "atoms_in_HSE06": {"orbital_that_takes_the_carrier": "By Löwdin's projections at x = 0.5 and one k-point, which can make like atoms differ, it has 48% on Mn1 (mostly d), 23% on O2 (mostly p) and 11% on O1 (mostly p), and 1% on the half of the atoms that is furthest from the defect.", "bonds_and_near_distances_that_change_most_Å_from_+2_to_+1": ["O2–Mn1 1.764 → 1.959", "O2–Zn1 2.154 → 2.001", "O2–Zn3 2.134 → 2.013", "Zn4–O2 2.129 → 2.012", "O1–Mn1 1.763 → 1.864", "O1–Zn2 2.132 → 2.033"], "columns": "atom | place at x = 0, in Å from the defect's middle | move to x = 1, in Å | moments at x = 0 and 1, in μB | Bader charges likewise", "nearest_atoms": ["Mn1 | 0.00 0.00 0.00 | 0.00 0.01 0.03 | 2.74 3.62 | 1.95 1.79", "O1 | 0.00 -0.01 1.76 | 0.00 0.06 0.13 | 0.02 0.04 | -1.15 -1.25", "O2 | 0.00 -1.69 -0.52 | 0.00 -0.15 -0.10 | 0.02 0.10 | -1.15 -1.31", "O3 | 1.56 0.77 -0.50 | 0.05 0.04 0.00 | 0.07 0.07 | -1.22 -1.28", "O4 | -1.57 0.77 -0.51 | -0.05 0.04 0.00 | 0.08 0.07 | -1.24 -1.29", "Zn1 | 0.00 -1.91 -2.66 | 0.00 -0.03 0.04 | 0.00 0.01 | 1.31 1.31", "Zn2 | -1.69 0.92 2.66 | 0.03 0.00 0.00 | 0.01 0.01 | 1.31 1.31", "Zn3 | -1.69 -2.85 0.06 | 0.06 0.01 -0.04 | 0.01 0.01 | 1.32 1.31", "Zn4 | 1.69 -2.85 0.06 | -0.06 0.01 -0.04 | 0.01 0.01 | 1.32 1.31"]}, "curves_in_HSE06": {"columns": "x | Q in u½Å | the cell's energy in eV above its own minimum, of Mn_Zn(+2) | of Mn_Zn(+1). Brackets mark a point that the curve leaves out, as one charge's electrons are changing their state there or before it, and a dash one that wasn't obtained.", "points": ["-1.41 | -2.62 | 2.631 | –", "-1.08 | -2.00 | 1.428 | –", "-0.74 | -1.38 | 0.627 | –", "-0.40 | -0.74 | 0.167 | (1.946)", "0.00 | 0.00 | 0.000 | 1.007", "0.25 | 0.46 | 0.057 | 0.553", "0.50 | 0.93 | 0.215 | 0.240", "0.75 | 1.39 | 0.448 | 0.059", "1.00 | 1.86 | (0.668) | 0.000", "1.38 | 2.57 | (0.832) | 0.132", "1.82 | 3.39 | (1.270) | 0.587", "2.29 | 4.25 | – | 1.378", "2.81 | 5.22 | – | 2.469"]}, "host_crystal": {"primitive_cell_Å": ["3.2354 0.0000 0.0000", "-1.6177 2.8020 0.0000", "0.0000 0.0000 5.2115"], "supercell_matrix": [[2, 4, -1], [1, -3, -1], [-4, -3, -1]], "nearest_image_Å": 12.4, "means_over_directions_in_r²SCAN": {"optical_permittivity": 4.36, "static_permittivity": 9.08, "mean_longitudinal_optical_phonon_meV": 70}, "masses_of_one_band_and_valley_in_HSE06": {"electron": {"density_of_states": 0.25, "harmonic_mean": 0.25}, "hole": {"density_of_states": 1.7, "harmonic_mean": 0.7}}}, "notes_on_the_results": {"notes_with_values_in_HSE06_unless_they_name_another_method": ["In DD-r²SCAN the carrier changes its orbital on the defect between the minima. The curves keep to one orbital, so barriers beyond that change are less sure.", "In r²SCAN the level lies outside the gap, so one of the two charges would give up its carrier to a band."]}, "run_times": ["HSE06 relaxation and search for lower electronic states in our DFT code, 3 runs (140 atoms): 46 to 53 s each on one H100.", "HSE06 in our DFT code: both charges' relaxations, the points of both curves, and the searches for lower electronic states (140 atoms): 276 s on one H100.", "HSE06 relaxation of the perfect supercell, and band edges in the primitive cell, in our DFT code (140 atoms): 13 s on one H200.", "HSE06 electron–phonon couplings with the band edges in our DFT code (140 atoms): 84 s on one H100.", "DD-r²SCAN in our DFT code: both charges' relaxations, the points of both curves, and the searches for lower electronic states (140 atoms): 441 s on one H100.", "DD-r²SCAN relaxation of the perfect supercell, and band edges in the primitive cell, in our DFT code (140 atoms): 17 s on one H200.", "HISS in our DFT code: both charges' relaxations, the points of both curves, and the searches for lower electronic states (140 atoms): 421 s on one H100.", "HISS relaxation of the perfect supercell, and band edges in the primitive cell, in our DFT code (140 atoms): 26 s on one H200.", "r²SCAN in our DFT code: both charges' relaxations, the points of both curves, and the searches for lower electronic states (140 atoms): 1,163 s on 32 vCPUs (AMD EPYC 9755).", "r²SCAN relaxation of the perfect supercell, and band edges in the primitive cell, in our DFT code (140 atoms): 12 s on 32 vCPUs (AMD EPYC)."]}